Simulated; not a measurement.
{"formula": "Ba2AmZrO6", "space_group": "P4/mmm", "property": "magnetic ordering temperature, exchange couplings and magnons", "method": {"name": "r²SCAN linear response, with a classical Monte Carlo", "program": "The DFT code and UppASD 6.0.2", "known_error": "Our tests had too few crystals with such spins to give its error."}, "notes": ["These values belong to the calculated collinear order, which may well not be the real one, and another order would have others.", "The spins are turned slightly, with all the electrons free to relax, and the energy is mapped on E = −Σ J e·e over pairs of unit vectors, so a positive J favours parallel spins.", "The response is on a k-mesh of 108 points, with 212 empty bands and a smearing of 0.05 eV.", "The Curie–Weiss temperature is much rougher than an ordering temperature, and can have the wrong sign where couplings compete.", "With the same couplings, quantum spins S would have mean-field and Curie–Weiss temperatures (S + 1)/S times as large as these classical ones.", "The remaining notes are on the crystal's structure and ground state.", "Nearly all the compounds of Am from which the hull is built are copies of like elements' compounds, so a missing competing phase is likelier than usual.", "A partly filled 5f shell has several states in r²SCAN, and a calculation can end in one that is up to 0.1 eV per atom above the lowest, with another gap and another ranking of the magnetic orders. In our tests against measurement, r²SCAN bound trivalent americium too weakly, by about 0.8 eV for each Am atom, and tetravalent by 0.4. So it can make americium divalent where it really isn't.", "r²SCAN puts the filled 5f levels of americium too high and the empty ones too low, so the real gap may be much wider than r²SCAN's, as it was by 1.5 to 2 eV in our tests of three dioxides.", "r²SCAN can choose the wrong magnetic order, or give one to a crystal that really has none."], "caution": "Some of these results are doubtful; see the notes after them.", "structure": {"cell": {"a": 6.107, "c": 4.27}, "sites": [["Ba", "2e", 0, 0.5, 0.5], ["Am", "1a", 0, 0, 0], ["Zr", "1c", 0.5, 0.5, 0], ["O", "1b", 0, 0, 0.5], ["O", "1d", 0.5, 0.5, 0.5], ["O", "4j", 0.2575, 0.2575, 0]], "relaxed_in": "r²SCAN", "starting_structure": "a calculated one, made by putting other elements into a structure from the Materials Project or the Crystallography Open Database, with its cell estimated from like compounds, by learned potentials and a fit to DFT's volumes"}, "values": {"neel_temperature_K": null}, "ground_state": {"method": "r²SCAN", "program": "dft", "energy_above_hull_meV_per_atom": 37, "magnetic_order": "antiferromagnetic"}, "notes_on_the_results": {"notes": ["Because of the f moments of Am, none of the figures below is given as a value.", "In this calculation it is an insulator. Its spins are Am 5.03 μB, with what they induce around them. Spin–orbit coupling is left out, and the functional describes the f moments of Am badly, so what follows may be far from the truth.", "The chief couplings in meV, each with the first atom's number of such neighbours and how their spins lie: Am–Am −15.7 (2 at 4.27 Å, opposed), −0.02 (8 at 7.45 Å, opposed), −0.20 (2 at 8.54 Å, parallel), −1.0 (2 at 8.64 Å, parallel), −0.2 (2 at 8.64 Å, parallel).", "All of one atom's couplings add up to: Am +29.1 meV. In such a sum each counts as positive where it favours this order. The model fades them out between 7 and 14 Å, and each sum is of the faded ones, though the chief couplings are given whole. In the model, parallel spins lie 31 meV per spin above this order, with the structure held.", "Cooled in UppASD, the model ends in a spiral or canted state, 2.0 meV per spin below this order. That gain is 12.3% of the cooled state's energy. In that state the Am–Am pairs at 7.45 Å that are opposed in this order have a mean cosine of 0.00, and the Am–Am pairs at 8.64 Å that are parallel in this order have a mean cosine of −1.00.", "In a classical Monte Carlo (UppASD) the cooled state orders at 43 K, against 128 K in mean field. That state isn't the collinear order that was calculated. The Curie–Weiss temperature is −131 K for these classical spins.", "The remaining notes are on the crystal's structure and ground state.", "Another structure of this formula, one built by analogy with a form of Ba₂CeZrO₆, in space group Pn-3, lies 7 meV per atom below the crystal.", "The ground state's moments on americium are the spins alone, without the orbital moments that spin–orbit coupling brings. The real moments on americium, and their order, may be quite different, or they may vanish.", "A distortion to a lower symmetry strains the crystal by up to 1.2% and shifts atoms by up to 0.03 Å, which is averaged out in the structure that is given."]}, "run_times": {"this_property": ["r²SCAN single point (20 atoms, 60 k-points, spin-polarised, light settings): 29 s on 4 vCPUs (Intel Xeon).", "r²SCAN single point with exchange couplings (20 atoms, 108 k-points, spin-polarised): 7.2 min on 16 vCPUs (Intel Xeon).", "UppASD, classical Heisenberg Monte Carlo temperature scan with the model's ground state (2 spins and 66 couplings per cell, supercells of some thousands of spins): 35 s on 16 vCPUs (AMD EPYC).", "Together these used 2.1 vCPU-hours."]}}